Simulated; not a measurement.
{"material": "an amorphous solid of 5.0% H, 53.5% N, 41.5% Si by atoms, at 2.8 g/cm³", "nominal_atomic_percent": {"H": 5.0, "N": 53.55, "Si": 41.46}, "how_its_cells_were_made": "Learned potentials (NEPs) cooled 6 melts of about 104 atoms (starting temperature 4000 K) at 8.8 to 140 K/ps, at the stated density. Of several coolings of each, the amorphous one of lowest energy was annealed by the learned potential PET-MAD. The amorphous ones were 2 from NEP89 and 4 from the NEP fitted to PBEsol. VASP, in r²SCAN+rVV10 without spin, then relaxed each glass's atoms at 0 K. Springs hindered gas molecules from forming while it was hot. The density is an input. So fast a quench leaves far more dangling bonds than a real film has, and the composition may really crystallise or unmix.", "cell": "Number 3 of 6. One cell's values scatter about the glass's.", "atoms_in_the_cell": {"H": 5, "N": 55, "Si": 43}, "structure": {"method": "A learned potential's quench, last relaxed in r²SCAN+rVV10 by our DFT code.", "cubic_cell_side_angstrom": 10.555, "positions_angstrom": {"H": [[6.75, 1.68, 2.05], [2.96, 0.69, 5.83], [3.65, 0.63, 10.19], [2.67, 3.26, 2.5], [2.68, 7.31, 0.44]], "N": [[6.03, 2.68, 8.82], [7.39, 4.25, 4.96], [4.6, 0.5, 9.86], [2.91, 10.35, 3.11], [8.65, 3.21, 7.58], [3.38, 2.08, 7.79], [7.44, 7.0, 0.51], [8.21, 8.52, 2.63], [5.59, 3.86, 2.97], [5.69, 0.22, 7.1], [4.11, 6.01, 4.12], [10.41, 4.27, 10.45], [3.59, 1.28, 5.27], [8.41, 0.42, 7.94], [4.92, 7.96, 9.99], [4.11, 6.03, 1.66], [1.01, 5.46, 7.68], [9.66, 6.61, 9.33], [5.09, 9.47, 4.48], [6.28, 1.56, 4.65], [2.33, 8.78, 5.59], [7.77, 8.34, 7.86], [2.34, 7.98, 3.07], [1.06, 6.23, 4.78], [10.08, 4.08, 5.15], [2.22, 9.58, 0.25], [7.13, 10.0, 10.27], [3.28, 2.43, 2.52], [3.22, 5.88, 6.66], [4.84, 3.81, 5.74], [6.77, 6.34, 3.23], [5.94, 1.63, 1.45], [1.82, 5.05, 1.97], [8.77, 1.78, 5.51], [1.04, 1.69, 4.07], [2.19, 5.39, 9.8], [2.35, 7.89, 8.5], [9.0, 0.59, 3.2], [9.92, 9.56, 9.65], [8.77, 1.86, 10.05], [4.36, 3.75, 0.38], [5.68, 9.34, 1.62], [0.48, 1.9, 6.94], [2.09, 3.64, 5.68], [10.35, 8.74, 4.28], [7.41, 4.41, 9.98], [0.36, 10.24, 2.05], [1.72, 10.33, 8.15], [6.13, 6.39, 6.11], [10.43, 8.42, 7.03], [10.48, 2.7, 1.76], [8.83, 6.68, 5.19], [0.96, 1.52, 9.76], [8.04, 9.67, 5.58], [9.6, 5.67, 2.58]], "Si": [[6.02, 3.27, 4.56], [9.29, 8.4, 5.62], [9.57, 9.52, 2.93], [10.5, 1.32, 2.78], [6.78, 6.85, 7.74], [2.75, 6.17, 8.32], [1.69, 5.26, 6.17], [0.46, 5.42, 9.28], [9.52, 8.19, 8.52], [6.38, 8.41, 0.29], [8.09, 6.85, 2.18], [7.28, 6.0, 4.88], [8.59, 3.47, 5.84], [4.58, 5.6, 5.74], [2.69, 1.37, 3.66], [7.77, 2.99, 9.05], [1.69, 1.49, 8.13], [6.57, 9.54, 3.12], [7.33, 9.92, 7.14], [1.93, 9.55, 1.95], [4.96, 1.36, 8.39], [2.86, 6.23, 2.88], [10.01, 5.64, 4.35], [3.51, 2.89, 6.23], [3.17, 8.28, 10.03], [5.27, 5.56, 2.85], [10.3, 2.53, 0.01], [5.62, 4.18, 9.75], [3.44, 9.11, 4.21], [0.66, 2.75, 5.4], [3.11, 5.02, 0.64], [5.79, 0.21, 0.54], [1.63, 8.86, 7.26], [1.25, 7.93, 4.52], [4.8, 2.86, 1.8], [4.95, 6.46, 9.0], [7.99, 6.02, 9.64], [8.56, 0.16, 9.64], [0.97, 10.28, 9.75], [9.3, 1.62, 7.13], [0.13, 4.51, 1.64], [7.87, 0.62, 4.48], [5.24, 0.41, 5.4]]}}, "density": {"method": "It's an input.", "g_per_cm3": 2.8}, "pressure": {"method": "The static pressure at that density, in r²SCAN+rVV10 by our DFT code.", "known_error": "It was within 1.5 GPa of VASP's in 19 films. It depends on the quench, and isn't a prediction of a deposited film's stress.", "gpa": -7.0}, "thermal_conductivity": {"method": "Calculated by the harmonic theory of Allen and Feldman, in r²SCAN+rVV10 without spin, by our plane-wave PAW DFT code. That relaxed the cell's atoms again at its volume, to 0.003 eV/Å, and found its force constants by perturbation theory, at 500 eV and the k-point (¼, ¼, ¼). They were interpolated to 4×4×4 wavevectors, with the long-ranged forces of the Born charges. A mode's diffusivity sums its couplings to the others by the heat flux, and we gave that sum's delta function a Gaussian's standard deviation of 1.8 meV, which is four spacings of the lower half of the modes. The modes have Bose–Einstein statistics, and the structure is frozen at every temperature. Anharmonicity, the long free paths of sound waves, any electrons' heat and a film's interfaces are left out.", "known_error": "It failed its check, and can read far too low. For 17 films of silicon nitride, silicon and carbon at room temperature, it gave a median 0.7 of the measured value, and 0.4 to 1.0 for eight in ten. It told them apart no better than one constant does. Hydrogenated silicon came out at a third of the measured value, and a bulk diamond-like carbon at under a tenth. Three carbon films read 0.8 to 1.5 at room temperature, and 0.4 to 0.9 at 100 K.", "cautions": ["Some of these results are doubtful; see the notes after them."], "at_300_k_w_per_m_k": 1.36, "along_x_y_and_z_at_300_k_w_per_m_k": [1.46, 1.34, 1.27], "by_temperature_w_per_m_k": {"100 K": 0.502, "150 K": 0.81, "200 K": 1.05, "250 K": 1.22, "300 K": 1.36, "400 K": 1.53, "500 K": 1.63, "600 K": 1.7}, "notes_on_the_results": {"cautions": ["In this cell, halving or doubling the Gaussian changes the value at 100 K by 23%."]}}, "dielectric_response": {"method": "Perturbation theory in r²SCAN+rVV10 by our DFT code, on a shifted 2×2×2 mesh, with the ions' part from the harmonic modes at Γ. One soft mode can dominate that part in a cell.", "known_error": "These weren't checked against measurements, and defect levels in a quenched cell's gap can inflate them. In 16 cells the electronic constant was a median 7% above that of a method in VASP, and the static one 11%.", "electronic_dielectric_constant": 4.35, "static_dielectric_constant": 8.78, "mean_born_charges_e": {"H": 0.2, "N": -2.48, "Si": 3.15}}, "run_times": ["r²SCAN+rVV10 relaxation, perturbation theory with a field and Allen–Feldman sums in our DFT code (103 atoms): 638 s on 16 vCPUs (AMD EPYC)."]}